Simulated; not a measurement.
{"formula": "MnB", "space_group": "Pnma", "property": "Bader charges", "method": {"name": "r²SCAN, with Bader's analysis of the density", "program": "our DFT code", "known_error": "In our tests on over 100 crystals, our DFT code's and VASP's mean charges of an element differed by 0.01 e in the median, and by about 0.3 e at most, in perchlorates, where our DFT code's match a calculation with all the electrons."}, "notes": ["A Bader charge is not an oxidation state: in a salt it's usually smaller, and in an alloy it also counts how the atoms share the space.", "Our own script averages the atoms' charges, and gives any maximum of the density on a bond between two like atoms of a non-metal or metalloid to those atoms.", "Electrons between the atoms, as in an electride, count as an atom's unless the density has a maximum there.", "The remaining notes are on the crystal's structure and ground state.", "r²SCAN can give a metal moments that are too large, or that the real one lacks, and can choose the wrong order."], "values": {"mean_charges_e": {"Mn": 0.69, "B": -0.69}, "mean_basin_volumes_Å3": {"Mn": 8.9, "B": 7.8}}, "structure": {"cell": {"a": 5.485, "b": 2.956, "c": 4.106}, "sites": [["Mn", "4c", 0.1749, 0.25, 0.1223], ["B", "4c", 0.0339, 0.25, 0.6162]], "relaxed_in": "r²SCAN", "starting_structure": "a measured one from the Crystallography Open Database"}, "ground_state": {"method": "r²SCAN", "program": "our DFT code", "energy_above_hull_meV_per_atom": 0, "magnetic_order": "ferromagnetic"}, "run_times": {"this_property": ["Our DFT code, r²SCAN single point with Bader charges (8 atoms, 1,296 k-points, spin-polarised): 19 s on 16 vCPUs (AMD EPYC)."]}}